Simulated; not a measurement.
{"formula": "Ag2HgSiS4", "space_group": "I-42m", "property": "point defect", "of": {"defect": "Cr on Hg's site"}, "method": {"name": "r²SCAN supercell at one k-point, searched from several starting structures in PBEsol, corrected for its size, and set against HSE06's band edges", "program": "VASP 6.6.1, with our DFT code for the band edges and the permittivity, and pydefect 0.10.1 for the correction", "known_error": "Twenty-nine levels of Ti to Cu, nearly all in tetrahedral semiconductors, were 0.2 eV from measured ones on average, but both in gaps of over 3.5 eV were 0.8 too high; formation energies were 0.5 eV off for Schottky and Frenkel pairs, nearly all in halides, and a like calculation of neutral oxygen vacancies was 0.8 eV off."}, "notes": ["Charges from +4 to −2 were calculated, in a supercell of 48 atoms whose images lie 10.5 Å apart. There, at one mean-value k-point, away from Γ, VASP relaxed 40 defect structures with PBEsol, and then, with r²SCAN, the best at each charge that the defect held. A relaxation stops, often at its first step in the second functional, once it is predicted to gain under 4 meV more in the first or 8 meV in the second, and that gain is counted. One that runs out of steps may have up to 50 meV left. The size correction (after Kumagai and Oba) uses a static permittivity of 9.4 to 15.1 by axis.", "Only the nearest neighbours are listed, so longer bonds may be left out.", "The remaining notes are on the crystal's structure and ground state.", "r²SCAN puts Cu's and Ag's filled d levels too high, so such a compound's gap is typically 0.6 to 1.1 eV too narrow, and can close."], "caution": "Some of these results are doubtful; see the notes after them.", "structure": {"cell": {"a": 5.567, "c": 11.573}, "sites": [["Ag", "4d", 0, 0.5, 0.25], ["Hg", "2a", 0, 0, 0], ["Si", "2b", 0, 0, 0.5], ["S", "8i", 0.2155, 0.2155, 0.3873]], "relaxed_in": "r²SCAN", "starting_structure": "a calculated one, made by putting other elements into a structure from the Materials Project or the Crystallography Open Database and relaxing it with the learned potential PET-OMat"}, "values": {"stable_charges": null, "transition_levels": null, "formation_energy_with_fermi_level_at_valence_band_top_eV": null, "formation_energy_with_fermi_level_in_mid_gap_eV": null}, "ground_state": {"method": "r²SCAN", "program": "our DFT code", "energy_above_hull_meV_per_atom": 10, "magnetic_order": "none"}, "notes_on_the_results": {"notes": ["The band edges are HSE06's, by our DFT code, 1.5 eV apart. Aligned by the mean electrostatic potential, HSE06's valence-band top lies 0.49 eV below r²SCAN's, and its conduction-band bottom 0.24 eV above r²SCAN's, whose gap is 0.80 eV with the supercell's settings. These values leave out spin–orbit coupling, which hardly changes the ground state's gap. Unless it is said below, a deep level stays put while those edges move, so its depth changes by that edge's shift.", "The defect's levels aren't settled, since at a charge of −2 the whole cell rearranged. Started from the same rearrangement, the perfect supercell gains nothing that matters in PBEsol, so the rearrangement is the defect's own, and reaches too far for this cell.", "The study goes on without counting those runs of the defect, so none of the numbers below is settled. That leaves no calculated state at a charge of −2, though one there may be stable. It may lie far lower, so any formation energy below may be far too high, and any charge beyond those that were calculated is a guess. As the Fermi level rises through the gap, the defect's charge goes from +1 to 0. (+1/0) lies 0.36 eV above the valence-band top and 1.17 eV below the conduction-band bottom.", "At a charge of +1, with three unpaired electrons and 84% of the atoms' spin on one Cr, it has 4 S at 2.38 Å, where Hg had 4 S at 2.59 Å. At a charge of 0, with four unpaired electrons and 95% of the atoms' spin on one Cr, it has 4 S at 2.41 Å, where Hg had 4 S at 2.59 Å.", "Formation energy, not settled: 1.04 eV with the Fermi level in mid-gap (0.68 eV at the valence-band top and 1.04 eV at the conduction-band bottom), under the conditions of growth that favour the defect most, with chemical potentials, counted from the elements at 0 K, of −2.03 eV for Cr and 0.00 eV for Hg, in equilibrium with elemental Hg, solid HgS from the Materials Project and solid HgCr₂S₄ from the Materials Project. These energies put the crystal 2 meV per atom above its competing phases of other formulas, which is within the functional's error, so it is taken as level with them, which narrows the chemical potentials' range or fixes them.", "At a charge of +1 the defect can capture an electron from the conduction-band bottom, which frees 1.17 eV. Its luminescence isn't settled, since its levels aren't, so these numbers are only for information. The atoms then move, by 2.0 amu^½ Å in mass-weighted distance, and give 0.20 eV to phonons, so the emission peaks at 0.97 eV. Of that relaxation, 0.10 eV is the correction for the cell's size, mostly for the ions' polarisation beyond it. The motion and its forces are only those within the cell. By the forces that set off that motion, the phonons' mean energy is 42 meV, and so the Huang–Rhys factor is 4.9. That makes the band 0.22 eV wide at half its height in the cold, and 0.27 eV at 300 K. The two states' parabolas cross 1.2 eV up, which is the classical barrier to capture without light. Any error in HSE06's gap passes into these energies.", "At a charge of −2 at least one starting structure didn't settle, or rearranged the whole cell, and is left out. Where Cr has a partly filled d or f shell, its levels are less sure, since r²SCAN misplaces such a shell. At a charge of +3 a state with three unpaired electrons lay lowest in PBEsol, but had some of its charge in a band. So the one that was kept, with one unpaired electron, may be an excited state, and that charge more stable than it seems.", "These further numbers aren't settled. A state at a charge of −2 isn't counted, since the whole cell rearranged. If it is counted, then by r²SCAN's own states, at +4, +3, +2, +1, 0, −1 and −2, the uncounted state at a charge of −2 misses being stable by 2.69 eV.", "The remaining notes are on the crystal's structure and ground state.", "The crystal lies 10 meV per atom above another structure of this formula, one built by analogy with a form of Cu₂HgSiS₄, in space group Pmn2_1."]}, "run_times": {"this_property": ["Our DFT code, HSE06 single point with band energies (8 atoms, 75 k-points, bands at 3 k-points): 37 s on 16 vCPUs (AMD EPYC).", "Our DFT code, r²SCAN single point with band energies (8 atoms, 147 k-points, bands at 4 k-points): 7 s on 4 vCPUs (AMD EPYC).", "Our DFT code, r²SCAN DFPT Γ-point phonons, permittivity and Born charges with their ground state (8 atoms, 147 k-points, 8×8×8 k-mesh for the density and further k-points of its own for the field's response): 43 s on 16 vCPUs (AMD EPYC).", "Our DFT code, r²SCAN DFPT Γ-point phonons with their ground state (8 atoms, 600 k-points): 47 s on 16 vCPUs (AMD EPYC).", "pydefect, finite-size charge corrections, 44 runs: 2 to 5 s each on 4 vCPUs (AMD EPYC), summing to 2.2 min.", "Its runs, timed or not, include those on the perfect crystal, and any on an element, but not those behind its hull of competing phases."]}}